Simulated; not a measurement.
{"formula": "IrF4", "space_group": "P2_1/c", "property": "relaxed structure and formation energy", "method": {"name": "r²SCAN+rVV10", "program": "Our DFT code, and our DFT code for spin–orbit coupling, in r²SCAN's locally collinear form", "known_error": "On layered crystals in our tests, it missed measured formation enthalpies by 0.08 eV per atom and volumes by 1.9% on average; but in 131 F-rich crystals, r²SCAN+rVV10, mostly without a U, made every volume smaller than the measured one, by 6% on average. Its competing phases and elements may have used any of our builds. Put on one zero, their energies agreed within 0.13 meV per atom in nine of ten, but about one magnetic run in fifty ended in another state."}, "notes": ["A learned potential took the relaxation's first steps, and DFT finished it. No distortion of lower symmetry was looked for, except any that an order of spins or orbitals brings, so the crystal may be unstable against one.", "The values with spin–orbit coupling rest on a further run, with no atom moved and the spins started along c. All the others leave it out. In our tests on six compounds, our DFT code and VASP differed by 0.01 eV per atom on average in the coupling's effect on the formation energy.", "The hull is built from a list of measured and predicted phases of these elements, in the same method. Most of those were relaxed by a learned potential and then loosely by DFT, which in a few left the potential's cell as it was.", "In our tests the cohesive energies of 22 transition metals missed by 0.4 eV per atom on average, and a compound carries its elements' errors in proportion.", "A label such as F1 counts that element's sites, in the structure's order.", "The formation energy is relative to fcc Ir and F₂ molecules.", "Its gap is called direct or indirect in the zone of the magnetic cell, which is twice as large as the crystal's primitive cell and folds its bands.", "Without a U, the gap in r²SCAN+rVV10 of a compound with moments on an open d shell can be several times too narrow.", "The magnetic orders were compared without spin–orbit coupling, which is strong on Ir, and can change which is lowest.", "r²SCAN+rVV10 can choose the wrong magnetic order, or give one to a crystal that really has none."], "values": {"formation_energy_eV_per_atom": -1.56, "energy_above_hull_meV_per_atom": 32, "cohesive_energy_eV_per_atom": 3.79, "band_gap_eV": 0.52, "gap_is_direct": true, "least_direct_gap_eV": 0.52, "density_g_per_cm3": 7.42, "volume_Å3_per_atom": 12.0, "magnetic_order": "antiferromagnetic", "kind_of_order_is_decided_in_this_method": true, "net_moment_μB_per_formula_unit": 0.0, "formation_energy_with_spin_orbit_eV_per_atom": -1.598, "band_gap_with_spin_orbit_eV": 0.62, "dimensions_of_bonding": 2, "is_polar": false, "nearest_neighbours_Å": {"Ir–F": 1.88}, "neighbours": {"Ir": "6 F (2 at 1.88, 2 at 1.97 and 2 at 2.00 Å) [IrF₆ octahedron, angles 85 to 95°]", "F1": "2 Ir at 1.97 and 2.00 Å (131° apart)", "F2": "1 Ir at 1.88 Å"}, "shortest_distances_of_other_pairs_Å": {"Ir–Ir": 3.61}, "lowest_mixture_of_other_formulas": [{"formula": "IrF3", "space_group": "R-3c", "share_of_atoms": 0.533, "formation_energy_eV_per_atom": -1.545, "structure_is_from": "the Materials Project"}, {"formula": "IrF6", "space_group": "Pnma", "share_of_atoms": 0.467, "formation_energy_eV_per_atom": -1.646, "structure_is_from": "the Materials Project"}], "energy_above_that_mixture_meV_per_atom": 32}, "structure": {"cell": {"a": 5.265, "b": 4.879, "c": 5.326, "beta": 118.68}, "sites": [["Ir", "2a", 0, 0, 0], ["F", "4e", 0.1338, 0.1695, 0.3856], ["F", "4e", 0.3559, 0.6712, 0.5975]], "relaxed_in": "r²SCAN+rVV10", "before_relaxation": {"source": "a calculated one from the Open Quantum Materials Database", "space_group": "P2_1/c", "cell": {"a": 5.055, "b": 4.79, "c": 5.26, "beta": 119.19}, "sites": [["Ir", "2a", 0, 0, 0], ["F", "4e", 0.1388, 0.1539, 0.3962], ["F", "4e", 0.3784, 0.6708, 0.604]]}}, "notes_on_the_results": {"notes": ["Through its 6 F, Ir shares corners with 4 Ir (Ir–F–Ir 131°).", "The strongest bonds, judged by their lengths, form layers, and the shortest contact between those is F–F at 2.76 Å.", "Another structure of this formula, one from the Materials Project in space group Fdd2, lies 32 meV per atom below the crystal. That structure has a formation energy of −1.592 eV per atom and 12.3 Å³ per atom, and is listed with 10 atoms in its primitive cell. On its own mesh of k-points, that structure's gap is 0.3 eV in r²SCAN+rVV10 (a full calculation may find another magnetic order, and a gap that differs by about 1 eV). The Materials Project or the COD lists a sample in that space group.", "Spin–orbit coupling takes its largest spin moment from 0.44 to 0.27 μB.", "The two runs' gaps are 0.64 eV with the coupling and 0.54 eV without it, and the gap that is given adds that change to the ground state's own. The spins' common axis was held where it started, and another may be lower in energy.", "With spin–orbit coupling, Ir's spin density can point many ways within each atom, and r²SCAN has no unique form for that. The run with it takes the locally collinear form, which follows the spin's direction at each point. The gap and Ir's spin can depend strongly on that choice, and on the code. The projected form, which is our DFT code's default and takes only the spin along one axis, tends to give narrower gaps, and the multicollinear form wider ones. None is known to be the most accurate. We haven't tested this form's energies or densities of states against another code."]}, "run_times": {"relaxation_and_ground_state": ["The learned potential PET-MAD, first guess at the structure, which DFT may not use (10 atoms): 14 s on 4 vCPUs (AMD EPYC).", "Our DFT code, r²SCAN+rVV10 single point, 5 runs (10 atoms): from 7 s (144 k-points, light settings) to 13 s (144 k-points, spin-polarised, light settings) on 4 vCPUs (AMD EPYC), summing to 53 s.", "Our DFT code, r²SCAN+rVV10 single point, 13 runs (spin-polarised): from 5 s (10 atoms, 144 k-points, light settings) to 22 s (40 atoms, 48 k-points, light settings) on 16 vCPUs (AMD EPYC), summing to 2.0 min.", "Our DFT code, r²SCAN+rVV10 relaxation, 4 runs (spin-polarised): from 11 s (10 atoms, 300 k-points, 2 steps) to 18 s (20 atoms, 168 k-points, 4 steps) on 16 vCPUs (AMD EPYC), summing to 59 s.", "Our DFT code, r²SCAN+rVV10 single point with band energies, 2 runs (20 atoms, 168 k-points, spin-polarised): 15 s (bands at 33 k-points) and 23 s (bands at 180 k-points) on 16 vCPUs (AMD EPYC).", "Our DFT code, r²SCAN+rVV10 single point with band energies (20 atoms, 48 k-points, bands at 17 k-points, spin-polarised): 23 s on 4 vCPUs (Intel Xeon).", "Our DFT code, r²SCAN+rVV10+SOC single point with band energies (20 atoms, 48 k-points, bands at 17 k-points, with a search for the band edges over many further k-points): 7.4 min on 4 vCPUs (Intel Xeon).", "Together these used 93 vCPU-minutes."]}}